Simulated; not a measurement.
{"material": "amorphous La₀.₇Y₀.₃O₁.₂₉N₀.₁₄ on 4H-SiC", "family": "amorphous insulators on GaN and silicon carbide", "design": {"channel": "4H-SiC", "host": "La", "guest": "Y", "share": 0.3, "nitrogen": 0.1}, "what": "one periodic stack of partly crystallised La₀.₇Y₀.₃O₁.₂₉N₀.₁₄ and 4H-SiC(0001), with two interfaces", "formula": "La25Y11C120H24N6O57Si120", "method": "Quenched from the melt with the learned potential PET-MAD, and partly relaxed in r²SCAN with the channel's inner planes held. The barriers use this stack's line-up, HSE06 edges for the channel, and dielectric-dependent PBE0 edges for the vibrating glass. The channel is two mirrored halves, whose backs are capped with hydrogen and face each other across a gap.", "check_against_measurements": {"summary": "Barriers for holes were compared with 18 photoemission values from three groups, mostly of simple oxides on GaN. A change of insulator within one group's values was 0.63 eV off, against 1.03 eV for predicting no change, but among the metal oxides alone it was hardly better than predicting no change. Barriers for electrons failed the same check (1.6 eV off, no better than no change), and oxynitrides, the interface's own dipole and the other properties are unchecked.", "properties": {"barrier for holes": {"bar": "missed, with an error in a change of 0.63 eV, where 0.5 was allowed and predicting no change gives 1.03", "least_change_taken_as_resolved": "0.65 eV"}}, "failed": {"barrier for electrons": "an error in a change of 1.63 eV, against a bar of 0.50 and 1.60 for predicting no change"}}, "known_limit": "Against 12 measured cases on GaN and SiC, ten of this method's conduction edges were within about 0.8 eV, as often high as low. MgO's was about 3 eV too low, and that of an oxide of Al and Ti 1.5 eV too high. So a change in the barrier for electrons between insulators was no better than predicting none.", "caveats": ["By our own rule, a cell is partly crystallised if its cations' strongest Bragg peak is over half a perfect crystal's. Glassy ones have 0.15 to 0.4 of it, and some lie between.", "The hybrid's gaps of these glasses can miss those of real films by about 2 eV either way. Silica's is 9.9 eV against a measured 8.9 (Afanas'ev and Stesmans, 2000), and MgO's barriers on GaN are 2.3 eV for holes and 0.1 for electrons, against a measured 1.2 and 2.8 (Supardan and colleagues, 2019)."], "caution": "Some of these results are doubtful; see the notes after them.", "quench_ps": 13.8, "partly_crystallised": true, "strongest_bragg_peak_of_the_cations": 0.689, "barriers_ev": {"electrons": 0.132, "holes": 0.374}, "r2scan_gap_at_one_k_point_ev": 1.532, "largest_force_left_ev_angstrom": 0.091, "structure_from_learned_potential": {"lattice_angstrom": [[9.228, 5.328, 0.0], [-9.228, 5.328, 0.0], [0.0, 0.0, 46.234]], "sites_fractional": [["Si", 0.9989, 0.5005, 0.5949], ["Si", 0.1648, 0.8352, 0.5942], ["Si", 0.002, 0.0045, 0.5929], ["Si", 0.1682, 0.3377, 0.5934], ["Si", 0.3364, 0.6688, 0.5946], ["Si", 0.3339, 0.1769, 0.591], ["Si", 0.5015, 0.5023, 0.587], ["Si", 0.6669, 0.8337, 0.594], ["Si", 0.498, 0.0016, 0.5938], ["Si", 0.6618, 0.3352, 0.5919], ["Si", 0.8319, 0.6645, 0.5939], ["Si", 0.831, 0.1683, 0.595], ["C", 0.1674, 0.6683, 0.5807], ["C", 0.3318, 0.0038, 0.5801], ["C", 0.1651, 0.1707, 0.5784], ["C", 0.3327, 0.5027, 0.5786], ["C", 0.5006, 0.8353, 0.5799], ["C", 0.5001, 0.3357, 0.5763], ["C", 0.6697, 0.6703, 0.5787], ["C", 0.833, 0.0024, 0.5802], ["C", 0.6654, 0.1678, 0.5799], ["C", 0.8333, 0.5002, 0.5795], ["C", 0.9986, 0.8343, 0.5798], ["C", 0.9989, 0.3343, 0.5804], ["Si", 0.1667, 0.6669, 0.5393], ["Si", 0.3329, 0.0002, 0.5388], ["Si", 0.1658, 0.1672, 0.5381], ["Si", 0.333, 0.5005, 0.5379], ["Si", 0.4999, 0.8337, 0.5389], ["Si", 0.5002, 0.3336, 0.5367], ["Si", 0.6674, 0.6674, 0.5379], ["Si", 0.8331, 0.0007, 0.539], ["Si", 0.6667, 0.1665, 0.5388], ["Si", 0.8339, 0.5002, 0.5387], ["Si", 0.9997, 0.8333, 0.5388], ["Si", 0.9994, 0.3333, 0.5391], ["C", 0.1667, 0.5, 0.5248], ["C", 0.3333, 0.8333, 0.5248], ["C", 0.1667, 1.0, 0.5248], ["C", 0.3333, 0.3333, 0.5248], ["C", 0.5, 0.6667, 0.5248], ["C", 0.5, 0.1667, 0.5248], ["C", 0.6667, 0.5, 0.5248], ["C", 0.8333, 0.8333, 0.5248], ["C", 0.6667, 1.0, 0.5248], ["C", 0.8333, 0.3333, 0.5248], ["C", 0.0, 0.6667, 0.5248], ["C", 0.0, 0.1667, 0.5248], ["Si", 0.1667, 0.5, 0.4838], ["Si", 0.3333, 0.8333, 0.4838], ["Si", 0.1667, 1.0, 0.4838], ["Si", 0.3333, 0.3333, 0.4838], ["Si", 0.5, 0.6667, 0.4838], ["Si", 0.5, 0.1667, 0.4838], ["Si", 0.6667, 0.5, 0.4838], ["Si", 0.8333, 0.8333, 0.4838], ["Si", 0.6667, 1.0, 0.4838], ["Si", 0.8333, 0.3333, 0.4838], ["Si", 0.0, 0.6667, 0.4838], ["Si", 0.0, 0.1667, 0.4838], ["C", 0.1667, 0.6667, 0.4702], ["C", 0.3333, 0.0, 0.4702], ["C", 0.1667, 0.1667, 0.4702], ["C", 0.3333, 0.5, 0.4702], ["C", 0.5, 0.8333, 0.4702], ["C", 0.5, 0.3333, 0.4702], ["C", 0.6667, 0.6667, 0.4702], ["C", 0.8333, 0.0, 0.4702], ["C", 0.6667, 0.1667, 0.4702], ["C", 0.8333, 0.5, 0.4702], ["C", 0.0, 0.8333, 0.4702], ["C", 0.0, 0.3333, 0.4702], ["Si", 0.1667, 0.6667, 0.4293], ["Si", 0.3333, 0.0, 0.4293], ["Si", 0.1667, 0.1667, 0.4293], ["Si", 0.3333, 0.5, 0.4293], ["Si", 0.5, 0.8333, 0.4293], ["Si", 0.5, 0.3333, 0.4293], ["Si", 0.6667, 0.6667, 0.4293], ["Si", 0.8333, 0.0, 0.4293], ["Si", 0.6667, 0.1667, 0.4293], ["Si", 0.8333, 0.5, 0.4293], ["Si", 0.0, 0.8333, 0.4293], ["Si", 0.0, 0.3333, 0.4293], ["C", 1.0, 0.5, 0.4159], ["C", 0.1667, 0.8333, 0.4159], ["C", 0.0, 0.0, 0.4159], ["C", 0.1667, 0.3333, 0.4159], ["C", 0.3333, 0.6667, 0.4159], ["C", 0.3333, 0.1667, 0.4159], ["C", 0.5, 0.5, 0.4159], ["C", 0.6667, 0.8333, 0.4159], ["C", 0.5, 1.0, 0.4159], ["C", 0.6667, 0.3333, 0.4159], ["C", 0.8333, 0.6667, 0.4159], ["C", 0.8333, 0.1667, 0.4159], ["Si", 1.0, 0.5, 0.3749], ["Si", 0.1667, 0.8333, 0.3749], ["Si", 0.0, 0.0, 0.3749], ["Si", 0.1667, 0.3333, 0.3749], ["Si", 0.3333, 0.6667, 0.3749], ["Si", 0.3333, 0.1667, 0.3749], ["Si", 0.5, 0.5, 0.3749], ["Si", 0.6667, 0.8333, 0.3749], ["Si", 0.5, 1.0, 0.3749], ["Si", 0.6667, 0.3333, 0.3749], ["Si", 0.8333, 0.6667, 0.3749], ["Si", 0.8333, 0.1667, 0.3749], ["C", 0.1667, 0.6667, 0.3613], ["C", 0.3333, 0.0, 0.3613], ["C", 0.1667, 0.1667, 0.3613], ["C", 0.3333, 0.5, 0.3613], ["C", 0.5, 0.8333, 0.3613], ["C", 0.5, 0.3333, 0.3613], ["C", 0.6667, 0.6667, 0.3613], ["C", 0.8333, 0.0, 0.3613], ["C", 0.6667, 0.1667, 0.3613], ["C", 0.8333, 0.5, 0.3613], ["C", 0.0, 0.8333, 0.3613], ["C", 0.0, 0.3333, 0.3613], ["H", 0.1667, 0.6667, 0.3381], ["H", 0.3333, 0.0, 0.3381], ["H", 0.1667, 0.1667, 0.3381], ["H", 0.3333, 0.5, 0.3381], ["H", 0.5, 0.8333, 0.3381], ["H", 0.5, 0.3333, 0.3381], ["H", 0.6667, 0.6667, 0.3381], ["H", 0.8333, 0.0, 0.3381], ["H", 0.6667, 0.1667, 0.3381], ["H", 0.8333, 0.5, 0.3381], ["H", 0.0, 0.8333, 0.3381], ["H", 0.0, 0.3333, 0.3381], ["Si", 0.0022, 0.4991, 0.9985], ["Si", 0.1686, 0.8408, 0.9989], ["Si", 0.0027, 0.0048, 0.0005], ["Si", 0.1785, 0.3381, 0.9961], ["Si", 0.3375, 0.6729, 0.9976], ["Si", 0.3378, 0.1701, 0.0077], ["Si", 0.5075, 0.5073, 0.9998], ["Si", 0.6741, 0.838, 0.9995], ["Si", 0.5002, 0.0062, 0.9997], ["Si", 0.6704, 0.3344, 0.9998], ["Si", 0.839, 0.6729, 0.9996], ["Si", 0.8289, 0.1642, 0.0002], ["C", 0.1687, 0.6706, 0.0118], ["C", 0.3343, 0.0006, 0.0151], ["C", 0.1699, 0.1713, 0.014], ["C", 0.3382, 0.5055, 0.0122], ["C", 0.5038, 0.8381, 0.0123], ["C", 0.5056, 0.3393, 0.0141], ["C", 0.672, 0.6708, 0.0138], ["C", 0.8366, 0.0032, 0.0143], ["C", 0.6666, 0.1689, 0.0144], ["C", 0.8369, 0.503, 0.0129], ["C", 0.0031, 0.8382, 0.0138], ["C", 0.0044, 0.3326, 0.0117], ["Si", 0.1669, 0.6671, 0.0535], ["Si", 0.3332, 0.9992, 0.0555], ["Si", 0.1666, 0.1678, 0.055], ["Si", 0.3337, 0.5012, 0.0535], ["Si", 0.5006, 0.8339, 0.0537], ["Si", 0.5013, 0.3347, 0.0552], ["Si", 0.6675, 0.6676, 0.0544], ["Si", 0.8336, 0.0003, 0.0546], ["Si", 0.6669, 0.167, 0.0547], ["Si", 0.8344, 0.5005, 0.0539], ["Si", 0.0002, 0.8337, 0.0544], ["Si", 0.0013, 0.3334, 0.0534], ["C", 0.1667, 0.5, 0.068], ["C", 0.3333, 0.8333, 0.068], ["C", 0.1667, 1.0, 0.068], ["C", 0.3333, 0.3333, 0.068], ["C", 0.5, 0.6667, 0.068], ["C", 0.5, 0.1667, 0.068], ["C", 0.6667, 0.5, 0.068], ["C", 0.8333, 0.8333, 0.068], ["C", 0.6667, 1.0, 0.068], ["C", 0.8333, 0.3333, 0.068], ["C", 0.0, 0.6667, 0.068], ["C", 0.0, 0.1667, 0.068], ["Si", 0.1667, 0.5, 0.1089], ["Si", 0.3333, 0.8333, 0.1089], ["Si", 0.1667, 1.0, 0.1089], ["Si", 0.3333, 0.3333, 0.1089], ["Si", 0.5, 0.6667, 0.1089], ["Si", 0.5, 0.1667, 0.1089], ["Si", 0.6667, 0.5, 0.1089], ["Si", 0.8333, 0.8333, 0.1089], ["Si", 0.6667, 1.0, 0.1089], ["Si", 0.8333, 0.3333, 0.1089], ["Si", 0.0, 0.6667, 0.1089], ["Si", 0.0, 0.1667, 0.1089], ["C", 0.1667, 0.6667, 0.1226], ["C", 0.3333, 0.0, 0.1226], ["C", 0.1667, 0.1667, 0.1226], ["C", 0.3333, 0.5, 0.1226], ["C", 0.5, 0.8333, 0.1226], ["C", 0.5, 0.3333, 0.1226], ["C", 0.6667, 0.6667, 0.1226], ["C", 0.8333, 0.0, 0.1226], ["C", 0.6667, 0.1667, 0.1226], ["C", 0.8333, 0.5, 0.1226], ["C", 0.0, 0.8333, 0.1226], ["C", 0.0, 0.3333, 0.1226], ["Si", 0.1667, 0.6667, 0.1634], ["Si", 0.3333, 0.0, 0.1634], ["Si", 0.1667, 0.1667, 0.1634], ["Si", 0.3333, 0.5, 0.1634], ["Si", 0.5, 0.8333, 0.1634], ["Si", 0.5, 0.3333, 0.1634], ["Si", 0.6667, 0.6667, 0.1634], ["Si", 0.8333, 0.0, 0.1634], ["Si", 0.6667, 0.1667, 0.1634], ["Si", 0.8333, 0.5, 0.1634], ["Si", 0.0, 0.8333, 0.1634], ["Si", 0.0, 0.3333, 0.1634], ["C", 1.0, 0.5, 0.1769], ["C", 0.1667, 0.8333, 0.1769], ["C", 0.0, 0.0, 0.1769], ["C", 0.1667, 0.3333, 0.1769], ["C", 0.3333, 0.6667, 0.1769], ["C", 0.3333, 0.1667, 0.1769], ["C", 0.5, 0.5, 0.1769], ["C", 0.6667, 0.8333, 0.1769], ["C", 0.5, 1.0, 0.1769], ["C", 0.6667, 0.3333, 0.1769], ["C", 0.8333, 0.6667, 0.1769], ["C", 0.8333, 0.1667, 0.1769], ["Si", 1.0, 0.5, 0.2178], ["Si", 0.1667, 0.8333, 0.2178], ["Si", 0.0, 0.0, 0.2178], ["Si", 0.1667, 0.3333, 0.2178], ["Si", 0.3333, 0.6667, 0.2178], ["Si", 0.3333, 0.1667, 0.2178], ["Si", 0.5, 0.5, 0.2178], ["Si", 0.6667, 0.8333, 0.2178], ["Si", 0.5, 1.0, 0.2178], ["Si", 0.6667, 0.3333, 0.2178], ["Si", 0.8333, 0.6667, 0.2178], ["Si", 0.8333, 0.1667, 0.2178], ["C", 0.1667, 0.6667, 0.2315], ["C", 0.3333, 0.0, 0.2315], ["C", 0.1667, 0.1667, 0.2315], ["C", 0.3333, 0.5, 0.2315], ["C", 0.5, 0.8333, 0.2315], ["C", 0.5, 0.3333, 0.2315], ["C", 0.6667, 0.6667, 0.2315], ["C", 0.8333, 0.0, 0.2315], ["C", 0.6667, 0.1667, 0.2315], ["C", 0.8333, 0.5, 0.2315], ["C", 0.0, 0.8333, 0.2315], ["C", 0.0, 0.3333, 0.2315], ["H", 0.1667, 0.6667, 0.2546], ["H", 0.3333, 0.0, 0.2546], ["H", 0.1667, 0.1667, 0.2546], ["H", 0.3333, 0.5, 0.2546], ["H", 0.5, 0.8333, 0.2546], ["H", 0.5, 0.3333, 0.2546], ["H", 0.6667, 0.6667, 0.2546], ["H", 0.8333, 0.0, 0.2546], ["H", 0.6667, 0.1667, 0.2546], ["H", 0.8333, 0.5, 0.2546], ["H", 0.0, 0.8333, 0.2546], ["H", 0.0, 0.3333, 0.2546], ["O", 0.1992, 0.4398, 0.7117], ["La", 0.0051, 0.7346, 0.728], ["O", 0.7538, 0.1325, 0.8102], ["O", 0.1318, 0.7062, 0.8433], ["O", 0.8525, 0.0657, 0.9085], ["O", 0.1331, 0.1334, 0.8099], ["N", 0.9937, 0.167, 0.7532], ["La", 0.1257, 0.1226, 0.863], ["O", 0.6343, 0.7383, 0.9122], ["Y", 0.6822, 0.6023, 0.7684], ["N", 0.1463, 0.8692, 0.6899], ["O", 0.826, 0.1681, 0.6307], ["O", 0.1337, 0.8781, 0.7746], ["O", 0.8034, 0.1492, 0.9654], ["La", 0.5179, 0.3516, 0.8646], ["La", 0.0271, 0.1972, 0.6634], ["O", 0.8252, 0.6587, 0.6289], ["La", 0.6892, 0.8328, 0.8669], ["N", 0.3914, 0.1665, 0.7476], ["O", 0.159, 0.8375, 0.6298], ["La", 0.9844, 0.3952, 0.7323], ["O", 0.9648, 0.5382, 0.6942], ["O", 0.6625, 0.3322, 0.965], ["La", 0.9471, 0.8951, 0.7951], ["Y", 0.8956, 0.6619, 0.8552], ["O", 0.3273, 0.411, 0.8594], ["La", 0.2713, 0.1423, 0.9433], ["Y", 0.8846, 0.8751, 0.9308], ["O", 0.3655, 0.6672, 0.7858], ["O", 0.5403, 0.3879, 0.8067], ["O", 0.8731, 0.6399, 0.8037], ["La", 0.3925, 0.5441, 0.9289], ["O", 0.8323, 0.8035, 0.7465], ["N", 0.5456, 0.1409, 0.6933], ["Y", 0.9882, 0.2827, 0.9389], ["O", 0.2733, 0.2428, 0.6815], ["O", 0.9287, 0.8884, 0.8482], ["La", 0.769, 0.3841, 0.8013], ["O", 0.1723, 0.6677, 0.744], ["O", 0.9945, 0.4973, 0.6303], ["O", 0.8608, 0.2052, 0.6969], ["O", 0.9996, 0.4873, 0.9631], ["O", 0.3432, 0.6607, 0.6296], ["La", 0.3409, 0.0658, 0.6605], ["O", 0.6672, 0.8248, 0.6289], ["O", 0.0142, 0.0154, 0.6284], ["N", 0.0094, 0.4256, 0.9013], ["O", 0.3414, 0.678, 0.9621], ["Y", 0.3704, 0.8969, 0.8586], ["O", 0.865, 0.9472, 0.6841], ["La", 0.3975, 0.967, 0.7268], ["La", 0.6989, 0.497, 0.9324], ["O", 0.482, 0.4881, 0.7433], ["O", 0.9072, 0.6906, 0.9046], ["La", 0.6241, 0.9519, 0.6633], ["Y", 0.1744, 0.7049, 0.7932], ["Y", 0.5741, 0.3368, 0.7212], ["La", 0.4438, 0.4434, 0.6521], ["O", 0.847, 0.684, 0.9641], ["La", 0.1832, 0.6668, 0.6644], ["Y", 0.9542, 0.835, 0.6573], ["Y", 0.5702, 0.9036, 0.7958], ["O", 0.0155, 0.4445, 0.7905], ["O", 0.6526, 0.6061, 0.8563], ["O", 0.6925, 0.8466, 0.9647], ["O", 0.1825, 0.3503, 0.6284], ["O", 0.018, 0.2659, 0.848], ["O", 0.5885, 0.9192, 0.7477], ["La", 0.3869, 0.6476, 0.7343], ["O", 0.176, 0.8651, 0.9641], ["O", 0.0166, 0.0192, 0.9655], ["O", 0.4845, 0.0175, 0.9652], ["O", 0.6365, 0.3379, 0.6262], ["O", 0.4924, 0.9997, 0.6291], ["O", 0.3006, 0.7257, 0.8971], ["La", 0.1108, 0.6796, 0.9289], ["O", 0.4772, 0.77, 0.842], ["O", 0.3425, 0.1041, 0.8534], ["O", 0.1113, 0.0224, 0.9095], ["La", 0.3419, 0.1193, 0.7973], ["O", 0.4515, 0.3469, 0.9136], ["Y", 0.9889, 0.2321, 0.8], ["La", 0.4514, 0.5568, 0.8187], ["La", 0.7798, 0.3649, 0.6634], ["O", 0.6711, 0.7614, 0.7995], ["O", 0.3849, 0.9294, 0.8083], ["La", 0.1706, 0.5194, 0.8645], ["O", 0.5244, 0.5117, 0.9647], ["O", 0.6148, 0.4598, 0.6812], ["O", 0.766, 0.459, 0.7501], ["O", 0.4175, 0.7899, 0.6915], ["O", 0.5816, 0.0188, 0.8821], ["O", 0.768, 0.4073, 0.8531], ["La", 0.2319, 0.2466, 0.7313], ["La", 0.6018, 0.9557, 0.9328], ["N", 0.1999, 0.3319, 0.9591], ["Y", 0.8131, 0.9979, 0.728], ["La", 0.8134, 0.2228, 0.8719], ["O", 0.3449, 0.215, 0.6251]]}, "structure_after_r2scan": {"lattice_angstrom": [[9.228, 5.328, 0.0], [-9.228, 5.328, 0.0], [0.0, 0.0, 46.234]], "sites_fractional": [["Si", 0.9983, 0.4978, 0.5941], ["Si", 0.1631, 0.8305, 0.5938], ["Si", 0.0006, 0.0001, 0.5932], ["Si", 0.1659, 0.3334, 0.594], ["Si", 0.3359, 0.6694, 0.5936], ["Si", 0.3303, 0.1704, 0.5919], ["Si", 0.499, 0.5015, 0.5824], ["Si", 0.6656, 0.8327, 0.5936], ["Si", 0.4993, 0.999, 0.5937], ["Si", 0.663, 0.3335, 0.5922], ["Si", 0.8299, 0.6609, 0.5935], ["Si", 0.8331, 0.1658, 0.5946], ["C", 0.1661, 0.6656, 0.58], ["C", 0.3316, 0.0007, 0.5803], ["C", 0.1641, 0.1672, 0.5789], ["C", 0.331, 0.5001, 0.5788], ["C", 0.5006, 0.8342, 0.5792], ["C", 0.4982, 0.3335, 0.5773], ["C", 0.6674, 0.6674, 0.5785], ["C", 0.8331, 0.9996, 0.58], ["C", 0.666, 0.1668, 0.5801], ["C", 0.8322, 0.4978, 0.5792], ["C", 0.9969, 0.831, 0.5799], ["C", 0.9993, 0.3324, 0.58], ["Si", 0.1665, 0.6668, 0.539], ["Si", 0.3324, 0.9994, 0.539], ["Si", 0.1651, 0.1661, 0.5384], ["Si", 0.3317, 0.4998, 0.5373], ["Si", 0.5002, 0.8342, 0.5387], ["Si", 0.4998, 0.3326, 0.5367], ["Si", 0.6679, 0.6679, 0.5372], ["Si", 0.8333, 0.0005, 0.539], ["Si", 0.6674, 0.1666, 0.539], ["Si", 0.8341, 0.4996, 0.5386], ["Si", 0.9996, 0.8326, 0.5389], ["Si", 0.9994, 0.3324, 0.5391], ["C", 0.1667, 0.5, 0.5248], ["C", 0.3333, 0.8333, 0.5248], ["C", 0.1667, 1.0, 0.5248], ["C", 0.3333, 0.3333, 0.5248], ["C", 0.5, 0.6667, 0.5248], ["C", 0.5, 0.1667, 0.5248], ["C", 0.6667, 0.5, 0.5248], ["C", 0.8333, 0.8333, 0.5248], ["C", 0.6667, 1.0, 0.5248], ["C", 0.8333, 0.3333, 0.5248], ["C", 0.0, 0.6667, 0.5248], ["C", 0.0, 0.1667, 0.5248], ["Si", 0.1667, 0.5, 0.4838], ["Si", 0.3333, 0.8333, 0.4838], ["Si", 0.1667, 1.0, 0.4838], ["Si", 0.3333, 0.3333, 0.4838], ["Si", 0.5, 0.6667, 0.4838], ["Si", 0.5, 0.1667, 0.4838], ["Si", 0.6667, 0.5, 0.4838], ["Si", 0.8333, 0.8333, 0.4838], ["Si", 0.6667, 1.0, 0.4838], ["Si", 0.8333, 0.3333, 0.4838], ["Si", 0.0, 0.6667, 0.4838], ["Si", 0.0, 0.1667, 0.4838], ["C", 0.1667, 0.6667, 0.4702], ["C", 0.3333, 0.0, 0.4702], ["C", 0.1667, 0.1667, 0.4702], ["C", 0.3333, 0.5, 0.4702], ["C", 0.5, 0.8333, 0.4702], ["C", 0.5, 0.3333, 0.4702], ["C", 0.6667, 0.6667, 0.4702], ["C", 0.8333, 0.0, 0.4702], ["C", 0.6667, 0.1667, 0.4702], ["C", 0.8333, 0.5, 0.4702], ["C", 0.0, 0.8333, 0.4702], ["C", 0.0, 0.3333, 0.4702], ["Si", 0.1667, 0.6667, 0.4293], ["Si", 0.3333, 0.0, 0.4293], ["Si", 0.1667, 0.1667, 0.4293], ["Si", 0.3333, 0.5, 0.4293], ["Si", 0.5, 0.8333, 0.4293], ["Si", 0.5, 0.3333, 0.4293], ["Si", 0.6667, 0.6667, 0.4293], ["Si", 0.8333, 0.0, 0.4293], ["Si", 0.6667, 0.1667, 0.4293], ["Si", 0.8333, 0.5, 0.4293], ["Si", 0.0, 0.8333, 0.4293], ["Si", 0.0, 0.3333, 0.4293], ["C", 1.0, 0.5, 0.4159], ["C", 0.1667, 0.8333, 0.4159], ["C", 0.0, 0.0, 0.4159], ["C", 0.1667, 0.3333, 0.4159], ["C", 0.3333, 0.6667, 0.4159], ["C", 0.3333, 0.1667, 0.4159], ["C", 0.5, 0.5, 0.4159], ["C", 0.6667, 0.8333, 0.4159], ["C", 0.5, 1.0, 0.4159], ["C", 0.6667, 0.3333, 0.4159], ["C", 0.8333, 0.6667, 0.4159], ["C", 0.8333, 0.1667, 0.4159], ["Si", 1.0, 0.5, 0.3749], ["Si", 0.1667, 0.8333, 0.3749], ["Si", 0.0, 0.0, 0.3749], ["Si", 0.1667, 0.3333, 0.3749], ["Si", 0.3333, 0.6667, 0.3749], ["Si", 0.3333, 0.1667, 0.3749], ["Si", 0.5, 0.5, 0.3749], ["Si", 0.6667, 0.8333, 0.3749], ["Si", 0.5, 1.0, 0.3749], ["Si", 0.6667, 0.3333, 0.3749], ["Si", 0.8333, 0.6667, 0.3749], ["Si", 0.8333, 0.1667, 0.3749], ["C", 0.1667, 0.6667, 0.3613], ["C", 0.3333, 0.0, 0.3613], ["C", 0.1667, 0.1667, 0.3613], ["C", 0.3333, 0.5, 0.3613], ["C", 0.5, 0.8333, 0.3613], ["C", 0.5, 0.3333, 0.3613], ["C", 0.6667, 0.6667, 0.3613], ["C", 0.8333, 0.0, 0.3613], ["C", 0.6667, 0.1667, 0.3613], ["C", 0.8333, 0.5, 0.3613], ["C", 0.0, 0.8333, 0.3613], ["C", 0.0, 0.3333, 0.3613], ["H", 0.1667, 0.6667, 0.3381], ["H", 0.3333, 0.0, 0.3381], ["H", 0.1667, 0.1667, 0.3381], ["H", 0.3333, 0.5, 0.3381], ["H", 0.5, 0.8333, 0.3381], ["H", 0.5, 0.3333, 0.3381], ["H", 0.6667, 0.6667, 0.3381], ["H", 0.8333, 0.0, 0.3381], ["H", 0.6667, 0.1667, 0.3381], ["H", 0.8333, 0.5, 0.3381], ["H", 0.0, 0.8333, 0.3381], ["H", 0.0, 0.3333, 0.3381], ["Si", 0.9989, 0.4923, 0.9985], ["Si", 0.1629, 0.8319, 0.9985], ["Si", 0.9989, 0.9995, 0.0007], ["Si", 0.1757, 0.3336, 0.9967], ["Si", 0.3366, 0.6689, 0.9976], ["Si", 0.336, 0.1678, 0.0109], ["Si", 0.5037, 0.5032, 0.0001], ["Si", 0.6731, 0.8332, 0.9999], ["Si", 0.4987, 0.0034, 0.999], ["Si", 0.6683, 0.3306, 0.9997], ["Si", 0.8353, 0.666, 0.9996], ["Si", 0.8235, 0.1584, 0.0005], ["C", 0.1669, 0.6655, 0.0116], ["C", 0.3309, 0.9972, 0.014], ["C", 0.1679, 0.1667, 0.0141], ["C", 0.3356, 0.502, 0.0125], ["C", 0.5027, 0.8356, 0.012], ["C", 0.503, 0.3355, 0.0143], ["C", 0.6694, 0.666, 0.014], ["C", 0.8345, 0.9995, 0.0146], ["C", 0.6632, 0.1654, 0.0145], ["C", 0.8351, 0.4985, 0.0129], ["C", 0.9999, 0.8331, 0.0136], ["C", 0.0008, 0.3269, 0.0119], ["Si", 0.1661, 0.6659, 0.0533], ["Si", 0.3326, 0.9981, 0.0554], ["Si", 0.1656, 0.1669, 0.0554], ["Si", 0.3332, 0.501, 0.0536], ["Si", 0.5009, 0.8337, 0.0534], ["Si", 0.5017, 0.3349, 0.0556], ["Si", 0.6671, 0.667, 0.0543], ["Si", 0.8331, 0.9993, 0.0546], ["Si", 0.6665, 0.1663, 0.0545], ["Si", 0.8342, 0.4996, 0.0538], ["Si", 0.9992, 0.8324, 0.0542], ["Si", 0.0006, 0.3324, 0.0533], ["C", 0.1667, 0.5, 0.068], ["C", 0.3333, 0.8333, 0.068], ["C", 0.1667, 1.0, 0.068], ["C", 0.3333, 0.3333, 0.068], ["C", 0.5, 0.6667, 0.068], ["C", 0.5, 0.1667, 0.068], ["C", 0.6667, 0.5, 0.068], ["C", 0.8333, 0.8333, 0.068], ["C", 0.6667, 1.0, 0.068], ["C", 0.8333, 0.3333, 0.068], ["C", 0.0, 0.6667, 0.068], ["C", 0.0, 0.1667, 0.068], ["Si", 0.1667, 0.5, 0.1089], ["Si", 0.3333, 0.8333, 0.1089], ["Si", 0.1667, 1.0, 0.1089], ["Si", 0.3333, 0.3333, 0.1089], ["Si", 0.5, 0.6667, 0.1089], ["Si", 0.5, 0.1667, 0.1089], ["Si", 0.6667, 0.5, 0.1089], ["Si", 0.8333, 0.8333, 0.1089], ["Si", 0.6667, 1.0, 0.1089], ["Si", 0.8333, 0.3333, 0.1089], ["Si", 0.0, 0.6667, 0.1089], ["Si", 0.0, 0.1667, 0.1089], ["C", 0.1667, 0.6667, 0.1226], ["C", 0.3333, 0.0, 0.1226], ["C", 0.1667, 0.1667, 0.1226], ["C", 0.3333, 0.5, 0.1226], ["C", 0.5, 0.8333, 0.1226], ["C", 0.5, 0.3333, 0.1226], ["C", 0.6667, 0.6667, 0.1226], ["C", 0.8333, 0.0, 0.1226], ["C", 0.6667, 0.1667, 0.1226], ["C", 0.8333, 0.5, 0.1226], ["C", 0.0, 0.8333, 0.1226], ["C", 0.0, 0.3333, 0.1226], ["Si", 0.1667, 0.6667, 0.1634], ["Si", 0.3333, 0.0, 0.1634], ["Si", 0.1667, 0.1667, 0.1634], ["Si", 0.3333, 0.5, 0.1634], ["Si", 0.5, 0.8333, 0.1634], ["Si", 0.5, 0.3333, 0.1634], ["Si", 0.6667, 0.6667, 0.1634], ["Si", 0.8333, 0.0, 0.1634], ["Si", 0.6667, 0.1667, 0.1634], ["Si", 0.8333, 0.5, 0.1634], ["Si", 0.0, 0.8333, 0.1634], ["Si", 0.0, 0.3333, 0.1634], ["C", 1.0, 0.5, 0.1769], ["C", 0.1667, 0.8333, 0.1769], ["C", 0.0, 0.0, 0.1769], ["C", 0.1667, 0.3333, 0.1769], ["C", 0.3333, 0.6667, 0.1769], ["C", 0.3333, 0.1667, 0.1769], ["C", 0.5, 0.5, 0.1769], ["C", 0.6667, 0.8333, 0.1769], ["C", 0.5, 1.0, 0.1769], ["C", 0.6667, 0.3333, 0.1769], ["C", 0.8333, 0.6667, 0.1769], ["C", 0.8333, 0.1667, 0.1769], ["Si", 1.0, 0.5, 0.2178], ["Si", 0.1667, 0.8333, 0.2178], ["Si", 0.0, 0.0, 0.2178], ["Si", 0.1667, 0.3333, 0.2178], ["Si", 0.3333, 0.6667, 0.2178], ["Si", 0.3333, 0.1667, 0.2178], ["Si", 0.5, 0.5, 0.2178], ["Si", 0.6667, 0.8333, 0.2178], ["Si", 0.5, 1.0, 0.2178], ["Si", 0.6667, 0.3333, 0.2178], ["Si", 0.8333, 0.6667, 0.2178], ["Si", 0.8333, 0.1667, 0.2178], ["C", 0.1667, 0.6667, 0.2315], ["C", 0.3333, 0.0, 0.2315], ["C", 0.1667, 0.1667, 0.2315], ["C", 0.3333, 0.5, 0.2315], ["C", 0.5, 0.8333, 0.2315], ["C", 0.5, 0.3333, 0.2315], ["C", 0.6667, 0.6667, 0.2315], ["C", 0.8333, 0.0, 0.2315], ["C", 0.6667, 0.1667, 0.2315], ["C", 0.8333, 0.5, 0.2315], ["C", 0.0, 0.8333, 0.2315], ["C", 0.0, 0.3333, 0.2315], ["H", 0.1667, 0.6667, 0.2546], ["H", 0.3333, 0.0, 0.2546], ["H", 0.1667, 0.1667, 0.2546], ["H", 0.3333, 0.5, 0.2546], ["H", 0.5, 0.8333, 0.2546], ["H", 0.5, 0.3333, 0.2546], ["H", 0.6667, 0.6667, 0.2546], ["H", 0.8333, 0.0, 0.2546], ["H", 0.6667, 0.1667, 0.2546], ["H", 0.8333, 0.5, 0.2546], ["H", 0.0, 0.8333, 0.2546], ["H", 0.0, 0.3333, 0.2546], ["O", 0.1751, 0.3697, 0.7109], ["La", 0.9958, 0.688, 0.7269], ["O", 0.7342, 0.0689, 0.81], ["O", 0.1152, 0.6467, 0.8432], ["O", 0.8365, 0.025, 0.9104], ["O", 0.1132, 0.0734, 0.8089], ["N", 0.9696, 0.111, 0.7523], ["La", 0.1117, 0.0694, 0.8626], ["O", 0.6266, 0.6946, 0.9145], ["Y", 0.6653, 0.5396, 0.7681], ["N", 0.1393, 0.8433, 0.6905], ["O", 0.8339, 0.1639, 0.6303], ["O", 0.1145, 0.8171, 0.775], ["O", 0.7907, 0.1347, 0.966], ["La", 0.5, 0.2895, 0.8659], ["La", 0.0307, 0.1854, 0.6638], ["O", 0.8125, 0.6498, 0.6283], ["La", 0.6738, 0.772, 0.868], ["N", 0.3768, 0.1118, 0.7482], ["O", 0.1541, 0.8257, 0.6293], ["La", 0.9668, 0.3418, 0.7324], ["O", 0.9742, 0.5053, 0.6933], ["O", 0.6567, 0.3269, 0.9652], ["La", 0.9272, 0.8306, 0.7963], ["Y", 0.8792, 0.6011, 0.8556], ["O", 0.307, 0.3434, 0.858], ["La", 0.2689, 0.1115, 0.9446], ["Y", 0.8809, 0.8558, 0.9327], ["O", 0.3453, 0.603, 0.7859], ["O", 0.5218, 0.3276, 0.8074], ["O", 0.8533, 0.5768, 0.8044], ["La", 0.3686, 0.5127, 0.9297], ["O", 0.8159, 0.744, 0.7464], ["N", 0.5326, 0.0902, 0.6932], ["Y", 0.9776, 0.2449, 0.9399], ["O", 0.3473, 0.2438, 0.6862], ["O", 0.9114, 0.8301, 0.8487], ["La", 0.7472, 0.3208, 0.8013], ["O", 0.1572, 0.6101, 0.7438], ["O", 0.9918, 0.4931, 0.6293], ["O", 0.8527, 0.1855, 0.6918], ["O", 0.9962, 0.4734, 0.9633], ["O", 0.3431, 0.6637, 0.6282], ["La", 0.3388, 0.039, 0.6602], ["O", 0.6669, 0.8204, 0.6283], ["O", 0.0126, 0.0046, 0.6289], ["N", 0.0037, 0.3803, 0.9015], ["O", 0.3444, 0.6734, 0.9619], ["Y", 0.3567, 0.8418, 0.8585], ["O", 0.8613, 0.9222, 0.6849], ["La", 0.3893, 0.9178, 0.7277], ["La", 0.6827, 0.4858, 0.9316], ["O", 0.4637, 0.4347, 0.7439], ["O", 0.9011, 0.6538, 0.9041], ["La", 0.6241, 0.9381, 0.6646], ["Y", 0.1547, 0.6428, 0.793], ["Y", 0.5501, 0.2845, 0.7186], ["La", 0.4905, 0.4255, 0.6524], ["O", 0.8424, 0.6718, 0.9642], ["La", 0.1847, 0.6485, 0.6633], ["Y", 0.9521, 0.8186, 0.6571], ["Y", 0.5513, 0.84, 0.7964], ["O", 0.9942, 0.3832, 0.7902], ["O", 0.6373, 0.5453, 0.8593], ["O", 0.6945, 0.8373, 0.9651], ["O", 0.1783, 0.3434, 0.629], ["O", 0.999, 0.2087, 0.8479], ["O", 0.5715, 0.857, 0.7484], ["La", 0.3666, 0.5875, 0.7336], ["O", 0.166, 0.8471, 0.9634], ["O", 0.0113, 0.0151, 0.9657], ["O", 0.4769, 0.0096, 0.9644], ["O", 0.6369, 0.3376, 0.6267], ["O", 0.4985, 0.9951, 0.629], ["O", 0.2907, 0.681, 0.8976], ["La", 0.0985, 0.6494, 0.9283], ["O", 0.4633, 0.7133, 0.8426], ["O", 0.3235, 0.0438, 0.8532], ["O", 0.1096, 0.9959, 0.9112], ["La", 0.3228, 0.0586, 0.7977], ["O", 0.4386, 0.3053, 0.9146], ["Y", 0.9679, 0.1715, 0.7999], ["La", 0.4342, 0.4948, 0.8186], ["La", 0.7929, 0.3426, 0.6626], ["O", 0.654, 0.6986, 0.7997], ["O", 0.3672, 0.8683, 0.8079], ["La", 0.1572, 0.4648, 0.8643], ["O", 0.5153, 0.5015, 0.9652], ["O", 0.654, 0.4487, 0.6832], ["O", 0.7448, 0.3972, 0.7497], ["O", 0.4129, 0.7466, 0.6915], ["O", 0.5633, 0.9743, 0.8831], ["O", 0.7507, 0.3494, 0.8533], ["La", 0.2137, 0.1824, 0.7314], ["La", 0.5807, 0.9177, 0.934], ["N", 0.1958, 0.3226, 0.9601], ["Y", 0.7943, 0.929, 0.7297], ["La", 0.8003, 0.1713, 0.8733], ["O", 0.3421, 0.2013, 0.6263]]}, "definitions": "The barrier for holes is the channel's valence edge less the insulator's, and that for electrons is the insulator's conduction edge less the channel's. By our own rule, the glass's valence edge passes over one filled level for every 20 anions, which in oxides usually puts it 0.2 to 0.7 eV under the highest, and with nitrogen can put it further. Its conduction edge passes over up to as many empty levels that are spread over fewer than ten atoms.", "notes_on_the_results": {"caveats": ["Half or more of this design's stacks partly crystallised, so its mean barriers aren't those of a wholly amorphous insulator."]}, "run_times": ["r²SCAN and HSE06 on the channel's crystal (8 atoms): 8 s on 16 vCPUs (Intel Xeon).", "melt, quench and vibrations of the glass with PET-MAD, 6 runs (97 atoms): 717 to 2,381 s each on 4 vCPUs (AMD EPYC, Intel Xeon).", "r²SCAN relaxation of the glass in the DFT code, 6 runs (97 atoms): 294 to 892 s each on 16 vCPUs (AMD EPYC, Intel Xeon).", "levels of the glass in the DFT code, once with HSE06 and twice with dielectric-dependent PBE0, 6 runs (97 atoms): 298 to 905 s each on 16 vCPUs (AMD EPYC, Intel Xeon).", "melt and quench of the insulator on the channel with PET-MAD, 10 runs (267 atoms): 892 to 1,541 s each on 16 vCPUs (AMD EPYC, Intel Xeon).", "r²SCAN relaxation of the stack in the DFT code, 10 runs (363 atoms): 247 to 696 s each on 16 vCPUs (AMD EPYC, Intel Xeon)."]}